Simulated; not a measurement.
{"step": "Ru(chd)* + O* → Ru(cyclo[CH2CHCHCHCHCH])* + OH*", "abbreviations": {"chd": "1,3-cyclohexadiene, C6H8"}, "face": "Ru(10-11)", "about": "Part of a network of reactions for the thermal atomic layer deposition of Ru on itself. The slab was cut from the crystal at rev-vdW-DF2's lattice (a = 2.711, c = 4.276 Å), and is 6.5 Å thick, with its lowest 50% of atoms held. In rev-vdW-DF2 its surface energy is 10% above that of the lowest face that was tried, (0001). In rev-vdW-DF2's tests of this slab with Cl, CO and an adatom, a finer k-mesh than the energies' moved an energy of adsorption by up to 0.02 eV (1.0%), a wider cell (where the site was the same) by 0.008 eV (0.4%), and more held layers by 0.09 eV (4.8%), where the percentages are of those energies' mean size.", "method": "Plane-wave PAW DFT in our DFT code. rev-vdW-DF2 made the structures and vibrations, from starts that learned potentials proposed, and r²SCAN+rVV10, optB88-vdW and RPBE are single points on those structures. optB88-vdW is close kin to rev-vdW-DF2, so their agreement shows little, and RPBE has no dispersion, so it binds large fragments too weakly. A star marks what is adsorbed. Each fragment is alone in its cell on a clean face, where a film that grows is crowded and rough. Energies are electronic, with no zero-point energy unless they say so. The slab is Ru56, with its lowest 28 atoms held, in a cell of 0.93 nm² by 25 Å, with a dipole correction. Its k-mesh is 2×2 shifted for structures and 3×3 for energies, which are extrapolated from a Gaussian smearing of 0.2 eV. Each energy had a search for lower electronic states. rev-vdW-DF2's also tested for a magnet, and the other methods have spin only where it found one. Wavenumbers are with the slab held still, so by the reduced mass the stretch of a bond to one of its atoms is too low, by up to about half where that atom is much the lighter. Reactants and products are each at their lowest found, and apart, from runs that aren't among those timed here. Atoms count as bonded within 1.22 times the sum of their covalent radii plus 0.1 Å, and hollows of different stacking aren't told apart.", "search": "The learned potential PET-MAD began 18 scans and 40 guesses with the bonds half made, and refined the lowest, which it also tried at 24 other places. Another learned potential climbed from 32 copies of the lowest tops. DFT tried 3 of the lowest paths, and a lower one may exist. Moves between sites and conformers are taken to be faster than the step. One calculator jumped between all these structures, which is the likely cause of any warning on its trajectory's energy.", "known_errors": ["Against 15 barriers of small molecules on Ru, Rh, Ir and NiAl, derived from measurements (three are those of functionals that match molecular beams, one of them RPBE), the mean absolute error was 0.41 eV (46% of the mean size) in rev-vdW-DF2, 0.50 (55%) in r²SCAN+rVV10, 0.35 (39%) in optB88-vdW and 0.16 (18%) in RPBE. On average rev-vdW-DF2 put the 7 from the gas 0.56 eV (77%) too low, the 5 splittings on the surface 0.29 eV (31%) too low and the 3 recombinations 0.28 eV (22%) too high. In rev-vdW-DF2, 29 differences between them of over 0.2 eV (0.87 on average) were 58% off, and 86% had the right sign. So rev-vdW-DF2 missed our pass mark (0.2 eV and 25%, with differences under 50% off and 85% right in sign). RPBE met it. Trends between faces are barely tested. No measured case had a halogen, a precursor or a large ligand, or was on Mo or a silicide.", "In all 26 whole reactions that were checked against tabulated enthalpies (of metal halides, carbonyls and RuO₄), all four methods put the way from the gaseous precursor to the film too far uphill, by a mean 1.6 to 1.9 eV a molecule (47% to 57% of the mean size). Their spread doesn't show this error, and how it's shared among the steps is unknown.", "A random 162 steps were searched again on PET-MAD alone, about three times as hard and from another seed. In rev-vdW-DF2 its top was over 0.1 eV lower (about 14% of a typical barrier) in 24, and that much higher in 11. Only 10 of the lower ones were converged saddles that lead to the products, and those were at most 0.5 eV lower.", "As a test of the program alone, VASP made r²SCAN+rVV10 single points on the same structures for 1099 steps of smaller fragments without spin. Its barriers differed from our DFT code's by a mean 0.004 eV (0.6% of their mean size), and by at most 0.03."], "outcome": "The top is a saddle that was converged on DFT's forces, with a negative curvature along its mode. DFT relaxations from its two sides gave the structures before and after it. Those could stop at 0.05 eV/Å, so either may be a shelf and no true minimum.", "top_above_the_reactants_eV": {"rev-vdW-DF2": 1.22, "r²SCAN+rVV10": 1.32, "optB88-vdW": 1.25, "RPBE": 1.01, "range": "0.31 eV, 26% of their mean size (0.10 eV without RPBE)"}, "reaction_energy_eV": {"rev-vdW-DF2": -0.07, "r²SCAN+rVV10": -0.18, "optB88-vdW": 0.04, "RPBE": 0.25, "range": "0.43 eV, 319% of their mean size (0.22 eV without RPBE)", "signs": "differ"}, "rates": {"about": "By transition-state theory, at kT/h over the highest in free energy of the top and the two sides, with no tunnelling, diffusion or count of equivalent paths. Where two fragments meet, a constant is per site, and is to be multiplied by both coverages. The adsorbate's atoms vibrate harmonically on a rigid slab, with imaginary modes and those under 50 cm⁻¹ raised to that, which understates the entropy of what is loosely bound.", "°C": [200, 300, 400], "forward": {"rev-vdW-DF2_zero_point_change_to_the_top_eV": -0.12, "rev-vdW-DF2_prefactor_over_the_top_at_300_°C_per_s": "2.0e+13", "log10_rate_constant_per_s": {"rev-vdW-DF2": [1.5, 3.6, 5.1], "r²SCAN+rVV10": [0.5, 2.8, 4.4], "optB88-vdW": [1.2, 3.3, 4.9], "RPBE": [3.8, 5.5, 6.7], "range": [3.3, 2.7, 2.3], "range_without_RPBE": [1.0, 0.8, 0.7]}}, "backward": {"rev-vdW-DF2_zero_point_change_to_the_top_eV": -0.05, "rev-vdW-DF2_prefactor_over_the_top_at_300_°C_per_s": "3.4e+13", "log10_rate_constant_per_s": {"rev-vdW-DF2": [0.3, 2.6, 4.3], "r²SCAN+rVV10": [-1.9, 0.8, 2.8], "optB88-vdW": [1.2, 3.4, 4.9], "RPBE": [5.9, 7.3, 8.2], "range": [7.8, 6.5, 5.4], "range_without_RPBE": [3.1, 2.6, 2.1]}}}, "in_rev-vdW-DF2": {"apart": {"Ru(chd)*": "Ru to 5 Ru; C to 1 Ru (×3)", "O*": "O to 3 Ru", "Ru(cyclo[CH2CHCHCHCHCH])*": "Ru to 5 Ru; C to 1 Ru (×4)", "OH*": "O to 3 Ru"}, "along_the_path": {"before": {"eV_against_the_top_on_the_structures_mesh": -0.67, "parting_C11–H13_Å": 1.1, "forming_H13–O16_Å": 2.49, "bonded": "Ru to 4 Ru; O to 3 Ru"}, "top": {"eV_against_the_top_on_the_structures_mesh": 0.0, "parting_C11–H13_Å": 1.49, "forming_H13–O16_Å": 1.25, "bonded": "Ru to 4 Ru; O to 3 Ru"}, "after": {"eV_against_the_top_on_the_structures_mesh": -0.31, "parting_C11–H13_Å": 2.57, "forming_H13–O16_Å": 0.97, "bonded": "Ru to 4 Ru; O to 3 Ru"}}, "at_the_top": {"bonds_to_the_slab_Å": {"Ru1–Ru(s)": [2.52, 2.54, 2.65, 2.65], "O16–Ru(s)": [2.06, 2.1, 2.11]}, "own_bonds_Å": {"Ru1–C2": 2.25, "Ru1–C4": 2.24, "C2–C4": 1.43, "Ru1–C6": 2.26, "C4–C6": 1.41, "C6–C8": 1.52, "Ru1–C11": 2.35, "C8–C11": 1.52, "Ru1–C14": 2.22, "C2–C14": 1.42, "C11–C14": 1.45, "H13–O16": 1.25}, "bader_charge_e": -0.52, "bader_charges_e": {"Ru1": 0.28, "C2": -0.09, "C4": -0.09, "C6": -0.1, "C8": 0.08, "C11": -0.19, "C14": -0.1, "O16": -0.97}, "work_function_eV": {"clean": 5.2, "with_it": 4.17}, "d_band_centre_of_the_bonded_atoms_when_clean_eV": -1.38, "largest_move_of_a_slab_atom_Å": 0.09, "wavenumbers_cm-1": "1389i 46 66 92 96 127 150 251 269 297 324 333 348 418 513 536 542 576 679 782 812 867 890 890 914 943 979 1014 1058 1098 1117 1126 1171 1220 1275 1301 1360 1405 1425 1434 1470 2846 2974 2978 3070 3080 3084 3103", "structure_Å": "Ru1 0.00 0.00 1.63; C2 -1.23 0.44 3.45; H3 -2.22 0.91 3.41; C4 -1.10 -0.97 3.32; H5 -1.99 -1.58 3.12; C6 0.19 -1.53 3.28; H7 0.29 -2.60 3.04; C8 1.33 -0.82 3.97; H9 2.29 -1.26 3.65; H10 1.27 -0.92 5.07; C11 1.26 0.63 3.51; H12 2.06 1.29 3.87; H13 1.95 0.88 2.22; C14 -0.06 1.24 3.48; H15 -0.15 2.32 3.43; O16 2.74 1.33 1.37; Ru(s) 1.34 1.36 -0.21; Ru(s) 1.31 -1.36 -0.22; Ru(s) -1.34 -1.43 0.03; Ru(s) -1.37 1.44 0.04; Ru(s) 3.55 2.75 0.04; Ru(s) 3.59 0.01 0.03"}}, "doubts": ["Some of these results are doubtful; see the notes after them."], "notes_on_the_results": {"doubts": ["Ru(chd)* has a ring that lies on the slab, and holds its Ru by only one carbon, so it's well on the way to splitting.", "Ru(cyclo[CH2CHCHCHCHCH])* has a ring that lies on the slab, and holds its Ru by only one carbon, so it's well on the way to splitting."]}, "run_times": ["a search for a fragment's poses with the learned potential PET-MAD (71 atoms): 353 s on 16 vCPUs (AMD EPYC).", "a search for a step's saddles with the learned potential PET-MAD (72 atoms): 1,529 s on 16 vCPUs (AMD EPYC).", "rev-vdW-DF2 search for a saddle and its ends in our DFT code, with the learned potential PET-MAD choosing the steps, 2 runs (72 atoms): 506 to 1,173 s each on 16 vCPUs (AMD EPYC).", "rev-vdW-DF2 relaxation of a slab in our DFT code (56 atoms): 27 s on 16 vCPUs (AMD EPYC).", "rev-vdW-DF2 single point on a slab in our DFT code, with a search for lower electronic states, 3 runs (56 to 72 atoms): 19 to 386 s each on 16 vCPUs (AMD EPYC).", "r²SCAN+rVV10 single point on a slab in our DFT code, with a search for lower electronic states, 2 runs (56 to 72 atoms): 107 to 808 s each on 16 vCPUs (AMD EPYC, Intel Xeon).", "optB88-vdW single point on a slab in our DFT code, with a search for lower electronic states, 2 runs (56 to 72 atoms): 63 to 68 s each on 16 vCPUs (AMD EPYC, Intel Xeon).", "RPBE single point on a slab in our DFT code, with a search for lower electronic states, 2 runs (56 to 72 atoms): 29 to 124 s each on 16 vCPUs (AMD EPYC, Intel Xeon).", "searches for saddles and their ends with a learned potential, and not DFT (72 atoms): 22 s on one shared H100.", "rev-vdW-DF2 force constants of an adsorbate by finite differences in our DFT code, 3 runs (72 atoms): 385 to 514 s each on 16 vCPUs (AMD EPYC)."]}